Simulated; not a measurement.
{"formula": "Cu2CoSn3S8", "space_group": "R-3m", "property": "surface energy and work function", "of": {"face": "(0 0 0 1)", "termination": "half a plane of Co, with Cu at 0.90 Å beneath it as cut"}, "method": {"name": "r²SCAN on a slab", "program": "dft"}, "notes": ["The cut leaves half of one plane on each side, and a face that ends in a whole plane can have very different values.", "The cut breaks 6.5 Co–S (2.40 Å) and 4.3 Cu–S (2.34 Å) bonds per nm², for the two new faces together.", "The slab is bare and stoichiometric. A learned potential (PET-OMat) chose its cut and starting positions, from which r²SCAN relaxed it.", "The values leave out spin–orbit coupling.", "The remaining notes are on the crystal's structure and ground state.", "Without a U, r²SCAN can turn an insulating sulfide or selenide with moments into a metal, as r²SCAN did GaV₄S₈ in our tests, though most such metals had no gap in HSE06 either.", "r²SCAN can give a metal moments that are too large, or that the real one lacks, and can choose the wrong order."], "caution": "Some of these results are doubtful; see the notes after them.", "structure": {"cell": {"a": 7.297, "c": 17.676}, "sites": [["Cu", "6c", 0, 0, 0.3844], ["Co", "3a", 0, 0, 0], ["Sn", "9d", 0.5, 0, 0.5], ["S", "6c", 0, 0, 0.2519], ["S", "18h", 0.1548, 0.8452, 0.0791]], "relaxed_in": "r²SCAN", "starting_structure": "a calculated one from the Materials Project", "slab": {"atoms": 56, "thickness_A": 11.8, "surface_cell": {"a": 7.3, "b": 12.64, "gamma": 90.0}}}, "values": {"surface_energy_J_per_m2": null, "work_function_eV": null}, "ground_state": {"method": "r²SCAN", "program": "dft", "energy_above_hull_meV_per_atom": 2, "magnetic_order": "ferromagnetic"}, "notes_on_the_results": {"notes": ["The slab, or the cell that it's set against, may not have kept the crystal's state of spins and orbitals. So its figures are unreliable, and none is given as a value.", "The remaining notes are on the crystal's structure and ground state.", "The Co ions lie on a symmetry axis and, by a rough count from the net moment, may have their d level partly filled. Uniform strains that split it led to no clearly lower state, but no run started from a Jahn–Teller distortion that alternates from ion to ion. So r²SCAN could have missed a gap that needs such a distortion, or an order of the orbitals or charges."], "on_the_method": {"known_error": "None applies, since it gives no value."}}, "run_times": {"this_property": ["The learned potential PET-OMat, first guess at the structure, which DFT may not use (14 atoms): 8 s on 4 vCPUs (AMD EPYC).", "The learned potential PET-OMat, screening and relaxations of candidate slabs, 3 runs (at most 96 atoms): from 77 s (1 face) to 4.8 min (13 faces) on 16 vCPUs, summing to 8.4 min.", "r²SCAN relaxation in a fixed cell, 6 runs (spin-polarised, cell with vacuum): from 89 s (28 atoms, 25 k-points, 9 steps) to 6.7 min (56 atoms, 15 k-points, 17 steps) on 16 vCPUs, summing to 20 min.", "r²SCAN single point, 10 runs: from 32 s (14 atoms, 704 k-points, spin-polarised) to 6.8 min (56 atoms, 32 k-points, spin-polarised, cell with vacuum) on 16 vCPUs, summing to 32 min.", "r²SCAN single point with band energies, 4 runs (cell with vacuum): from 69 s (28 atoms, 64 k-points, bands at 7 k-points, spin-polarised) to 4.7 min (28 atoms, 64 k-points, bands at 16 k-points, spin-polarised) on 16 vCPUs, summing to 12 min.", "Together these used 19 vCPU-hours.", "These runs were for 5 cuts of its faces together."]}}